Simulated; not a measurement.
{"fragment": "SiH3SiHSiH3", "formula": "Si3H7", "covered_by": "CH2CHCH2*, 7 in the cell, or 6.3 a nm²", "face": "CoSi₂(111)", "about": "Part of a network of reactions for the thermal atomic layer deposition of CoSi2 on itself. The slab was cut from the crystal at rev-vdW-DF2's lattice (a = 5.349 Å), and is 10.7 Å thick, with its lowest 50% of atoms held and Si outermost. In rev-vdW-DF2 it had the lowest surface energy of 18 endings of 9 low-index faces that aren't polar, each in its smallest cell, at chemical potentials midway between those of the film's equilibria with its two neighbouring solids. In rev-vdW-DF2's tests of this slab with Cl, CO and an adatom, a finer k-mesh than the energies' moved an energy of adsorption by up to 0.02 eV (1.6%), a wider cell (where the site was the same) by 0.01 eV (1.2%), and more held layers by 0.09 eV (7.5%), where the percentages are of those energies' mean size.", "method": "Plane-wave PAW DFT in our DFT code. rev-vdW-DF2 made the structures and vibrations, from starts that learned potentials proposed, and r²SCAN+rVV10, optB88-vdW and RPBE are single points on those structures. optB88-vdW is close kin to rev-vdW-DF2, so their agreement shows little. RPBE has no dispersion, so it binds large fragments too weakly, to the slab and to each other. A star marks what is adsorbed. Energies are electronic, with no zero-point energy unless they say so. PET-MAD ran with D3 dispersion. The slab is Co36Si72, with its lowest 54 atoms held, in a cell of 1.12 nm² by 32.5 Å, with a dipole correction. Its k-mesh is 2×2 shifted for structures and 3×3 shifted for energies, which are extrapolated from a Gaussian smearing of 0.2 eV. Each energy had a search for lower electronic states. rev-vdW-DF2's also tested for a magnet, and the other methods have spin only where it found one. In a bond or a structure the slab's atoms are marked (s) and the layer's (l), and z is from the slab's highest atom under the layer alone. Atoms count as bonded within 1.22 times the sum of their covalent radii plus 0.1 Å, and hollows of different stacking aren't told apart. Wavenumbers are with the slab held still, so by the reduced mass the stretch of a bond to one of its atoms is too low, by up to about half where that atom is much the lighter. The layer is held still too, so the stretch of a heavy atom's bond to one of its light atoms can be several times too low. The layer's copies are spectators, and whatever the equation names is added to them. Every structure has that same count, which stay whole on the slab but are arranged anew, and its energy is taken against the layer alone, as its own search arranged it, which needn't be the lowest way. What is added can squeeze the spectators into the rest of a small cell, which can cost more than on a wide face at this coverage. Only a metal atom that is added, bare or in a complex, may bond to spectators, and not if one of its ligands is their like. Any other bond to one counts as another species, and so as another step. Whether such a layer would form, or last at a process's temperature, isn't tested here.", "the_layer_alone_in_rev-vdW-DF2": {"copies_by_their_bonds": {"C to 1 Si": 5, "C to 1 Co; C to 1 Si (×2)": 2}, "it_rebuilds_the_face": "It moves atoms of the slab by up to about 0.9 Å."}, "known_errors": ["Against 9 binding energies of H, O and small molecules on Ru, Rh and Ir, derived from measurements, the mean absolute error was 0.33 eV (29% of the mean size) in rev-vdW-DF2, 0.49 (43%) in r²SCAN+rVV10, 0.33 (29%) in optB88-vdW and 0.29 (25%) in RPBE. In rev-vdW-DF2, all of them were too strong. RPBE's error is mostly that of NH₃ and two alkanes, which it binds too weakly or not at all. In rev-vdW-DF2, 7 differences between them of over 0.2 eV (0.61 on average) were 25% off, and 100% had the right sign. So rev-vdW-DF2 missed our pass mark (0.2 eV and 25%, with differences under 50% off and 85% right in sign). Trends between faces are barely tested. No measured case had a halogen, a precursor or a large ligand, or was on Mo or a compound.", "That check is of clean faces. Among spectators only two values were checked, water's binding among O on Ru and CO's barrier to burning among O on Rh (with 0.44 of a layer, against the measured 0.5), and the mean absolute error was 0.18 eV (20% of the mean size) in rev-vdW-DF2, 0.33 (37%) in r²SCAN+rVV10, 0.18 (21%) in optB88-vdW and 0.27 (30%) in RPBE. These are too few for a pass.", "A lower arrangement may exist. A fragment that is no step's reactant has seldom had such a start.", "Of 161 random states and tops on covered faces, a search twice as long from another seed found one lower by over 0.1 eV for 29 (18%), by 1.12 eV at most, and only a higher one for 25. It found one for 1 of the 2 that had none.", "In 14 random cases with no spin in the narrower cells, VASP's r²SCAN+rVV10 gave the saddles' heights over their two ends within 0.008 eV of this program's on average (1.0% of their mean size), and 0.04 eV at worst."], "search": "The learned potential PET-MAD relaxed 121 starts, and then 96 changes to the lowest. One more had DFT's state on the clean face, held while the spectators settled. Some were set aside, as two spectators came within bonding distance (38 starts); it bonded to a spectator (21 starts); a spectator rose out of contact with the slab (18 starts); a spectator broke up (14 starts); one of the slab's atoms left its site (2 starts). Another learned potential relaxed the lowest again. DFT relaxed 6 of the proposed structures.", "reaction": "3 SiH4(g) → SiH3SiHSiH3* + 2.5 H2(g)", "its_energy_eV": {"covered": {"rev-vdW-DF2": 1.08, "r²SCAN+rVV10": 1.11, "optB88-vdW": 0.94, "RPBE": 1.85, "range": "0.91 eV, 73% of their mean size (0.17 eV without RPBE)", "signs": "agree"}, "clean": {"rev-vdW-DF2": -1.52, "r²SCAN+rVV10": -1.9, "optB88-vdW": -1.25, "RPBE": -0.5}}, "rise_from_the_clean_face_eV": {"rev-vdW-DF2": 2.6, "r²SCAN+rVV10": 3.01, "optB88-vdW": 2.19, "RPBE": 2.35, "range": "0.82 eV, 32% of their mean size (0.82 eV without RPBE)", "signs": "agree"}, "in_rev-vdW-DF2": {"bonded": "it lies clear of the slab", "bonded_on_the_clean_face": "Si to 1 Co and 1 Si (×2); H to 1 Co and 1 Si", "bonds_to_the_slab_Å": "none, and the nearest contact is 4.94 Å", "own_bonds_Å": {"Si1–H2": 1.49, "Si1–H3": 1.49, "Si1–H4": 1.5, "Si1–Si5": 2.34, "Si5–H6": 1.5, "Si5–Si7": 2.34, "Si7–H8": 1.5, "Si7–H9": 1.5, "Si7–H10": 1.49}, "bader_charge_e": 0.01, "bader_charges_e": {"Si1": 1.96, "Si5": 0.58, "Si7": 1.96}, "work_function_eV": {"the_layer_alone": 4.17, "with_it": 4.35}, "moment_of_the_cell_μB": 0.98, "wavenumbers_cm-1": "30 41 50 54 64 73 102 121 135 335 370 431 439 472 522 558 687 833 858 907 912 916 917 2087 2118 2125 2142 2148 2153 2157", "to_the_nearest_spectators_Å": ["H2–H(l) 2.83", "Si5–H(l) 3.10", "Si5–H(l) 3.14"], "structure_Å": "Si1 0.00 0.00 6.73; H2 0.10 -1.48 6.57; H3 1.38 0.58 6.70; H4 -0.59 0.28 8.08; Si5 -1.32 0.93 5.04; H6 -2.39 -0.05 4.61; Si7 -2.24 2.97 5.72; H8 -1.14 3.82 6.26; H9 -3.25 2.77 6.81; H10 -2.91 3.71 4.61; H(l) -1.64 -2.98 4.92; H(l) -2.31 2.45 2.53; H(l) -0.24 0.05 2.22"}, "notes": ["SiH3SiHSiH3* is bound differently on the clean face (Si to 1 Co and 1 Si (×2); H to 1 Co and 1 Si), so the two faces' values are of unlike states."], "doubts": ["Some of these results are doubtful; see the notes after them."], "notes_on_the_results": {"doubts": ["SiH3SiHSiH3*, with the layer, moves an atom of the slab by about 0.92 Å, so it doesn't simply lie on the face as that was cut.", "In rev-vdW-DF2 2 of 6 starts of SiH3SiHSiH3* didn't stay as they were. The lowest of those bonded to a spectator, or changed or pushed off one, 0.83 eV below the given state, which may be short-lived.", "SiH3SiHSiH3* on the clean face is 0.40 eV higher in rev-vdW-DF2 in the lowest pose found with no bond past the usual limit.", "In rev-vdW-DF2 1 of 6 starts of SiH3SiHSiH3* on the clean face didn't stay as they were. The lowest of those became SiH3SiHSiH2* + H*, 0.01 eV below the given state, which may be short-lived."]}, "run_times": ["a search for a fragment's layers with the learned potential PET-MAD (196 atoms): 9,457 s on 16 vCPUs (AMD EPYC).", "anneals by molecular dynamics, and relaxations with a learned potential, and not DFT (164 atoms): 122 s on one shared H100.", "relaxations with a learned potential, and not DFT, 2 runs (164 to 174 atoms): 1 to 2 s each on one shared H100.", "rev-vdW-DF2 relaxation of a slab in our DFT code, 12 runs (164 to 174 atoms): 166 to 1,253 s each on 16 vCPUs (AMD EPYC, Intel Xeon).", "rev-vdW-DF2 single point on a slab in our DFT code, with a search for lower electronic states, 4 runs (164 to 174 atoms): 71 to 972 s each on 16 vCPUs (AMD EPYC, Intel Xeon).", "a search for a fragment's poses with the learned potential PET-MAD (118 atoms): 792 s on 16 vCPUs (AMD EPYC).", "a search for a fragment's poses among spectators with the learned potential PET-MAD (174 atoms): 2,840 s on 16 vCPUs (Intel Xeon).", "a search for spectators' places around a held fragment with the learned potential PET-MAD (174 atoms): 1,208 s on 16 vCPUs (AMD EPYC).", "r²SCAN+rVV10 single point on a slab in our DFT code, with a search for lower electronic states (164 atoms): 331 s on 16 vCPUs (AMD EPYC).", "optB88-vdW single point on a slab in our DFT code, with a search for lower electronic states (164 atoms): 139 s on 16 vCPUs (AMD EPYC).", "RPBE single point on a slab in our DFT code, with a search for lower electronic states (164 atoms): 313 s on 16 vCPUs (Intel Xeon).", "rev-vdW-DF2 force constants of an adsorbate by finite differences in our DFT code, 2 runs (174 atoms): 904 to 2,496 s each on 16 vCPUs (AMD EPYC, Intel Xeon).", "rev-vdW-DF2 single point on a slab in our DFT code, with a search for lower electronic states (174 atoms): 390 s on 32 vCPUs (AMD EPYC).", "r²SCAN+rVV10 single point on a slab in our DFT code, with a search for lower electronic states (174 atoms): 280 s on 32 vCPUs (AMD EPYC).", "optB88-vdW single point on a slab in our DFT code, with a search for lower electronic states (174 atoms): 233 s on 32 vCPUs (AMD EPYC).", "RPBE single point on a slab in our DFT code, with a search for lower electronic states (174 atoms): 425 s on 32 vCPUs (Intel Xeon)."]}